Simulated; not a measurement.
{"film": "Mo", "face": "Mo(110)", "precursor": "MoHCp(CO)3", "co_reactants": ["NH3", "H2"], "abbreviations": {"CpH": "cyclopentadiene, C5H6", "Cp": "cyclopentadienyl, C5H5"}, "about": "A calculated cycle of thermal atomic layer deposition (ALD), in growth on one face of the film itself, so it says nothing of nucleation on another material. Its values are calculated, and use a measurement only where they say so. The precursor and the process may never have been tried, and volatility wasn't calculated. * marks an adsorbed species, (g) a gas and (s) a solid. Formulas show which atoms are joined, and no multiple bonds.", "caveat": "In rev-vdW-DF2's tests of this slab with Cl, CO and an adatom, a finer k-mesh than the energies' moved an energy of adsorption by up to 0.03 eV (1.5%), a wider cell (where the site was the same) by 0.02 eV (0.8%), and more held layers by 0.02 eV (0.9%), where the percentages are of those energies' mean size. ", "series": ["Thermal ALD on Mo(110) with NH3 and then H2, in which the metal's precursor changes", "Thermal ALD on Mo(110) from MoHCp(CO)3, in which the co-reactant changes", "Thermal ALD from MoHCp(CO)3 and NH3 and then H2, in which the film or its face changes"], "conditions": "MoHCp(CO)3 at 10 Pa for 2 s, then NH3 at 100 Pa for 10 s, then H2 at 100 Pa for 10 s, each followed by 5 s in vacuum.", "method": {"slab": "The slab was cut from the crystal at rev-vdW-DF2's lattice (a = 3.149 Å), and is 6.7 Å thick, with its lowest 50% of atoms held.", "dft": "Plane-wave PAW DFT in our DFT code. Each adsorbed fragment and each step was calculated alone on a slab about 11 to 14 Å wide. Learned potentials proposed poses and paths, and rev-vdW-DF2 gave the structures and the adsorbates' harmonic vibrations. r²SCAN+rVV10, optB88-vdW and RPBE are single points on those. optB88-vdW is close kin to rev-vdW-DF2, so their agreement shows little. RPBE has no dispersion, and can leave a molecule unbound on those structures, which acts as a false barrier to its landing, so its kinetics means little for bulky precursors.", "network": "The steps were listed by rule: the loss of each ligand, the scissions of small fragments, chosen transfers of H and of ligands, and the ways to volatile products. A step outside that list may be faster. A metal complex or silane that any of our cycles doses is taken only in the pose in which it lands, even where a step makes it on the face. Some have a form that is lower by 0.2 to about 2 eV, so such a step can be far too slow. A larger ligand breaks down only by the one or two routes that a rough search with the learned potential PET-MAD found easiest, and takes H in one order. That choice matters: for one Ru precursor, adding other cycles' carbon fragments cut the growth 7 to 600 times, and the precursor's own deposition thousands of times.", "rates": "Harmonic transition-state theory, on the adsorbates' own modes less a saddle's lowest, with those under 50 cm⁻¹ raised to that, and ideal gases with their full entropy. There's no tunnelling, and equivalent paths count once. Diffusion and a molecule's landing in its adsorbed state are assumed to have no barrier. An atom joins or leaves a solid, with no barrier, as a bare adatom. On a flat face a lone one usually lies well above the solid, so the last ligand may leave more easily at a real step or island. A metal atom can also do so with one of the face's O, as at a kink, and in a further run with one halogen. Either can give etching, which may or may not be real. Where DFT's layers of a compound film's own elements, or of Al or Zn, gather into islands, atoms also pass straight between those and the solids, which can speed etching as well as growth, though a step's values are a lone adatom's. Other atoms first have to leave theirs.", "simulation": "Our own mean-field rate equations, with 15 sites a nm² and nothing fitted to measurements, ran from the clean face for up to 100 cycles. Residues can go on building up for thousands, so even a growth that isn't marked as still changing may later fall, or stop. By-products never return, one with a metal, Si or B but no C or H leaves no faster than its vapour pressure in that functional allows (where it isn't also a reactant, and the calculated solids and 100 Pa of O2 can make it up; RPBE's is often many powers of ten above the others', and can give false etching), and the face keeps its structure. In a cycle, residues stay on top and block the face, and a solid that their chemical potentials favour is only noted. The precursor was also run by itself, on the steps that all its cycles on this face share, and once more with its metal's carbides, nitrides, oxides and phosphides free to grow and one atomic layer of the film within reach. Any carbon of its own can also become graphite, with no barrier, in a third such run, and in no other. In those three its own O, and its N except on a nitride, are crowded as its other fragments are. No other solid has a surface of its own, so the model can miss the growth of an oxide that ends a real window. The cycles ended sooner only where they repeated exactly, or were very slow to integrate. Any others are marked as still changing if their deposit varied by over 5% plus 0.005 atoms a nm² in the last 30, unless they swing. A swing's mean can depend on the time steps. Bare foreign adatoms that are under 1e-20 a site name no solid, unless the face also holds islands of them, or bare carbon chains.", "crowding": "A fragment's binding weakens as in DFT's layers of it, or of one with the same two or more atoms other than H, and steeply beyond the densest, which a small cell can make too sharp for a large ligand. Any other, and NH3, is raised by the layer's spreading pressure times its van der Waals footprint, and if it's volatile by at most its binding. Any attraction in DFT's layers is left out, unless single atoms gather into islands. A gas with a calculated vapour pressure counts as volatile above 1e-4 Pa, a sharp switch that can itself start or stop the growth. Only this cycle's own layers lend their curves, so another cycle on this face may crowd the same fragment differently. A molecule that may lie on top of the layer takes almost no room, so one that evaporates slowly can pile up past a layer. A metal complex's saddle is raised as its reactants are, and any other by the mean of its two sides. There are no hydrogen bonds between unlike species, so NH3 and H2O are hindered too much. In 5678 of our rev-vdW-DF2 calculations of a fragment or a saddle in a layer of another, made after this rule was chosen, the mean rise was 0.52 eV, and 0.80 eV by this rule, whose mean error was 0.50 eV (77% of the rises' mean size). 40% of those layers were of O, CO, Cl or F, and 75% on pure metals. A full layer can jam, since a step's products need their whole size in it, which can give a false lack of growth. Growth can be very sensitive to those sizes: making one residue 7% smaller cut one cycle's a hundredfold, and giving fragments that differ only in H their own sizes, in place of one, moved some onsets by over 200 K, in several functionals alike. The model also assumes that H crowds only H, that bare metal atoms crowd only each other, that a co-reactant's own O, N, halogen, Si, B, Al or Zn species crowd only each other (but for O beside a halide or oxide precursor), and that all the rest crowd each other. In DFT's layers those groups do crowd each other. The assumption stands in for a real layer's defects and for reactions on top of it, so the groups' amounts can add up to more than a real face holds. One further run has a single group. Where a layer was calculated in two cells, and its lone fragment binds more strongly in the wider one than in the narrower, that gain is left out, as is any smaller repulsion."}, "checks_against_measurements": ["This model missed our pass mark against published processes (70% of each outcome right, and temperatures within 50 K, better than guessing their median and 75% in order). So did an earlier version, whose cases guided its changes. It ran at its own doses, on flat faces, and is fitted to no case, but wasn't built blind to any. Growth counted, self-limited or not, at any temperature that the paper tried, unless one foreign solid stayed favoured. The figures are rev-vdW-DF2's. Its new cases are too few for a pass. Of 6 processes that grew the metal, it grew it in 3, but all of those are just old cases with one more dose. In 6 that grew an oxide or a nitride, it grew no metal, but nothing else either. For 7 precursors, its temperatures of decomposition were a mean 219 K from the published ones (42% of the absolute temperature; +162 K with its sign), or 120 K (23%; +40 K) if their carbon can become graphite, against 85 K for guessing their median. Many of the published ones are only upper bounds, and one is disputed. On the old cases, which are no test of the changes, it grew the metal in 19 of the 24 that did (RPBE in 4, and rev-vdW-DF2 in 2 if every adsorbate crowds every other), and wrongly in 3 of the 11 that didn't. It was off by 78 K (16%; +58 K) in 18 lowest reported temperatures of growth, against 47 K for guessing, and by 267 K (50%; +255 K) in 8 of decomposition, or 126 K (24%; +37 K) with graphite, against 86 K. Temperatures outside 50 to 650 °C count as those ends, and without graphite 9 of the 15 precursors didn't decompose below 650 °C. Most of the processes that grew the metal burn the ligands of Ru, Rh or Ir, and none confirms the model's growth from a chloride, or of a silicide or an aluminide.", "Against the tabulated enthalpies of 26 whole reactions of 12 precursors (halides, carbonyls and RuO₄), for each molecule of precursor, the mean absolute error was 1.57 eV (47% of the mean size) in rev-vdW-DF2, 1.59 (47%) in r²SCAN+rVV10, 1.94 (57%) in optB88-vdW and 1.76 (52%) in RPBE. Every one was too far uphill in every method, so the methods' spread doesn't show this error. VASP repeated three of them in all but RPBE, and was a further 0.05 to 0.36 eV uphill (2% to 13% of the error). In rev-vdW-DF2, 93 differences between them of over 0.3 eV (5.1 on average) were 15% off, and 95% had the right sign. So rev-vdW-DF2 missed our pass mark (0.5 eV and 15%). For 3 that burn two precursors' ligands, the mean absolute error was 5.53 eV (8.9% of the mean size) in rev-vdW-DF2, 4.46 (7.1%) in r²SCAN+rVV10, 5.67 (9.1%) in optB88-vdW and 4.88 (7.8%) in RPBE. So rev-vdW-DF2 missed our pass mark (the same).", "Against 15 barriers of small molecules on Ru, Rh, Ir and NiAl, derived from measurements (three are those of functionals that match molecular beams, one of them RPBE), the mean absolute error was 0.41 eV (46% of the mean size) in rev-vdW-DF2, 0.50 (55%) in r²SCAN+rVV10, 0.35 (39%) in optB88-vdW and 0.16 (18%) in RPBE. On average rev-vdW-DF2 put the 7 from the gas 0.56 eV (77%) too low, the 5 splittings on the surface 0.29 eV (31%) too low and the 3 recombinations 0.28 eV (22%) too high. In rev-vdW-DF2, 29 differences between them of over 0.2 eV (0.87 on average) were 58% off, and 86% had the right sign. So rev-vdW-DF2 missed our pass mark (0.2 eV and 25%, with differences under 50% off and 85% right in sign). RPBE met it. Trends between faces are barely tested. No measured case had a halogen, a precursor or a large ligand, or was on Mo or a silicide.", "Against 9 binding energies of H, O and small molecules on Ru, Rh and Ir, derived from measurements, the mean absolute error was 0.33 eV (29% of the mean size) in rev-vdW-DF2, 0.49 (43%) in r²SCAN+rVV10, 0.33 (29%) in optB88-vdW and 0.29 (25%) in RPBE. In rev-vdW-DF2, all of them were too strong. RPBE's error is mostly that of NH₃ and two alkanes, which it binds too weakly or not at all. In rev-vdW-DF2, 7 differences between them of over 0.2 eV (0.61 on average) were 25% off, and 100% had the right sign. So rev-vdW-DF2 missed our pass mark (0.2 eV and 25%, with differences under 50% off and 85% right in sign). Trends between faces are barely tested. No measured case had a halogen, a precursor or a large ligand, or was on Mo or a compound."], "this_network": {"fragments": 89, "steps": {"with a saddle": 133, "with no saddle on their lowest proposed path": 2, "with an estimated top": 6, "dropped, since a fragment of theirs falls apart by itself": 1}, "layers": 18}, "how_steps_are_given": "Each functional's list is the reaction energy and the barrier (electronic, in eV), and log10 of the rate constant per second at 200, 300 and 400 °C. All are for the bare face, and count from reactants that lie apart, so crowding changes them. A rate is the constant times each reactant's coverage, and a landing's is for one site at its dose's pressure. The bonds and the prefactor are rev-vdW-DF2's, and the prefactor goes with the electronic barrier at 300 °C. The lists of fastest steps rank only scissions, chosen transfers and desorption, and not additions or most other reverse steps, which may be faster.", "cycle": {"simulation": "rev-vdW-DF2's at 375 °C", "outcome": "self-limited growth, with solid MoC favoured", "its last cycle's balance for each Mo atom, to two figures, without traces but with side reactions, which an endless supply of gas can make huge": "MoHCp(CO)3(g) + 4.7 NH3(g) → Mo(s) + 0.26 CpH(g) + 0.1 C2H4(g) + 3.5 HCN(g) + 3 CO(g) + 7.3 H2(g) + 0.61 N2(g)", "route": "One closed route along that cycle's net flows, for one unit of Mo. Others run beside it, so its net reaction needn't be the balance. On balance this route takes up no H2.", "net": {"reaction": "MoHCp(CO)3(g) + 5 NH3(g) → Mo(s) + 5 HCN(g) + 3 CO(g) + 8 H2(g)", "electronic energy, and free energy at 200, 300 and 400 °C with each gas at 1 bar, in eV": {"rev-vdW-DF2": [12.93, 4.49, 3.13, 1.76], "r²SCAN+rVV10": [14.24, 5.8, 4.44, 3.06], "optB88-vdW": [12.33, 3.89, 2.53, 1.15], "RPBE": [11.97, 3.53, 2.18, 0.8]}, "agreement": "The functionals agree on the sign at 300 °C, where they differ by up to 2.26 eV, or 74% of its mean size.", "by_other_methods": {"about": "Enthalpy at 298 K, partly from measurement. The gases and the solid's free atoms are in each method, in Gaussians, with rev-vdW-DF2's vibrations. The atoms condense by their elements' measured enthalpies of sublimation (CRC Handbook, 2000), and a compound forms from its elements in rev-vdW-DF2. It has no spin–orbit coupling, whose lowering of a heavy atom would put deposition further downhill. No rate or simulation uses it. Against the tabulated enthalpies of 12 reductions of gaseous halides and oxides by H₂, the mean absolute error was 0.46 eV (20% of the mean size) in ωB97M-V, 0.55 (23%) in ωB97M(2) and 0.35 (15%) in CCSD(T). So ωB97M-V missed our pass mark (0.5 eV and 15%). On the 26 reactions by which the slabs' methods were checked, the mean absolute error was 0.72 eV (21% of the mean size) in ωB97M-V, 0.85 (25%) in ωB97M(2) and 0.32 (9.4%) in CCSD(T). On the 3 that burn ligands, the mean absolute error was 1.68 eV (2.7% of the mean size) in ωB97M-V, 1.68 (2.7%) in ωB97M(2) and 0.32 (2.1%) in CCSD(T) (on the 1 that gave a value). No scored case had Rh or Ir.", "enthalpy_at_25_°C_eV": {"CCSD(T)": 9.13, "ωB97M-V": 9.52, "ωB97M(2)": 9.79}}}, "doses": [{"dose": "MoHCp(CO)3", "sum": "MoHCp(CO)3(g) → Mo(s) + 3 CO(g) + 3 H2(g) + 2 C2* + C*", "steps": [{"step": "MoHCp(CO)3(g) → MoHCp(CO)3*", "rev-vdW-DF2": [-5.47, 0.0, 3.7, 3.7, 3.6], "r²SCAN+rVV10": [-5.98, 0.0, 3.7, 3.7, 3.6], "optB88-vdW": [-5.23, 0.0, 3.7, 3.7, 3.6], "RPBE": [-2.89, 0.0, 3.7, 3.7, 3.6]}, {"step": "MoHCp(CO)3* → MoCp(CO)3* + H*, with no saddle by assumption", "note": "Many starts of MoHCp(CO)3* fell apart as they relaxed on the learned potential PET-MAD, so the simulation lets it split and rejoin with no saddle, beside any path that has one. DFT didn't test that.", "reaction_energy_eV": {"rev-vdW-DF2": -1.09, "r²SCAN+rVV10": -1.2, "optB88-vdW": -1.07, "RPBE": -1.14}}, {"step": "MoCp(CO)3* → MoCp(CO)2* + CO*", "rev-vdW-DF2": [0.14, 0.48, 8.3, 9.2, 9.8], "r²SCAN+rVV10": [0.05, 0.49, 8.3, 9.2, 9.8], "optB88-vdW": [0.1, 0.46, 8.5, 9.4, 10.0], "RPBE": [0.01, 0.44, 8.8, 9.6, 10.2], "bonds_at_the_saddle": "Mo–C 2.69 Å", "log10_prefactor": 13.4}, {"step": "CO* → CO(g)", "times": "3", "rev-vdW-DF2": [1.97, 1.97, -4.7, -1.1, 1.4], "r²SCAN+rVV10": [2.17, 2.17, -6.7, -2.8, -0.1], "optB88-vdW": [1.91, 1.91, -4.0, -0.5, 1.8], "RPBE": [1.45, 1.45, 0.9, 3.5, 5.3], "log10_prefactor": 16.2}, {"step": "MoCp(CO)2* + H* → MoHCp(CO)2*", "rev-vdW-DF2": [0.35, 0.41, 8.5, 9.3, 9.9], "r²SCAN+rVV10": [0.42, 0.51, 7.5, 8.4, 9.1], "optB88-vdW": [0.37, 0.43, 8.3, 9.2, 9.7], "RPBE": [0.36, 0.36, 8.5, 9.3, 9.9], "bonds_at_the_saddle": "Mo–H 2.29 Å", "log10_prefactor": 12.9}, {"step": "MoHCp(CO)2* → MoHCp(CO)* + CO*", "rev-vdW-DF2": [0.32, 0.45, 8.3, 9.2, 9.7], "r²SCAN+rVV10": [0.26, 0.45, 8.3, 9.2, 9.8], "optB88-vdW": [0.24, 0.41, 8.7, 9.5, 10.0], "RPBE": [0.06, 0.41, 8.8, 9.5, 10.1], "bonds_at_the_saddle": "Mo–C 2.60 Å", "log10_prefactor": 13.1}, {"step": "MoHCp(CO)* → MoH(Cp)* + CO*", "note": "Its top isn't a converged saddle, but is held where a learned potential's was. In DFT further bonds parted beyond its top.", "rev-vdW-DF2": [0.61, 0.95, 3.4, 5.2, 6.4], "r²SCAN+rVV10": [0.66, 0.96, 3.2, 5.0, 6.3], "optB88-vdW": [0.7, 0.91, 3.9, 5.6, 6.7], "RPBE": [1.02, 1.02, 3.6, 5.4, 6.6], "log10_prefactor": 13.5}, {"step": "MoH(Cp)* → Mo(Cp)* + H*", "rev-vdW-DF2": [0.06, 0.33, 9.8, 10.4, 10.8], "r²SCAN+rVV10": [0.04, 0.34, 9.7, 10.3, 10.7], "optB88-vdW": [0.07, 0.36, 9.4, 10.1, 10.5], "RPBE": [0.06, 0.35, 9.6, 10.2, 10.6], "bonds_at_the_saddle": "Mo–H 2.90 Å", "log10_prefactor": 13.3}, {"step": "Mo(Cp)* → Mo* + (Cp)*", "rev-vdW-DF2": [-0.03, 0.15, 11.0, 11.3, 11.5], "r²SCAN+rVV10": [-0.05, 0.18, 10.7, 11.1, 11.3], "optB88-vdW": [-0.07, 0.11, 11.4, 11.7, 11.9], "RPBE": [-0.12, 0.11, 11.4, 11.6, 11.8], "bonds_at_the_saddle": "Mo–C 3.27 Å", "log10_prefactor": 12.6}, {"step": "(Cp)* → CHCHCHCHCH*", "rev-vdW-DF2": [-0.53, 0.63, 6.7, 7.8, 8.6], "r²SCAN+rVV10": [-0.61, 0.65, 6.6, 7.7, 8.5], "optB88-vdW": [-0.52, 0.66, 6.4, 7.6, 8.4], "RPBE": [-0.46, 0.69, 6.2, 7.4, 8.2], "bonds_at_the_saddle": "C–C 2.00 Å", "log10_prefactor": 13.4}, {"step": "CHCHCHCHCH* → CHCHCCHCH* + H*", "rev-vdW-DF2": [-0.44, 0.43, 10.5, 11.0, 11.4], "r²SCAN+rVV10": [-0.53, 0.4, 10.7, 11.2, 11.6], "optB88-vdW": [-0.42, 0.48, 9.9, 10.5, 11.0], "RPBE": [-0.38, 0.49, 9.8, 10.5, 10.9], "bonds_at_the_saddle": "C–H 1.54 Å", "log10_prefactor": 14.8}, {"step": "CHCHCCHCH* → CHCHC* + C2H2*", "rev-vdW-DF2": [-0.74, 0.59, 7.0, 8.1, 8.9], "r²SCAN+rVV10": [-0.89, 0.61, 6.8, 7.9, 8.7], "optB88-vdW": [-0.68, 0.65, 6.4, 7.6, 8.4], "RPBE": [-0.75, 0.61, 6.9, 8.0, 8.8], "bonds_at_the_saddle": "C–C 1.98 Å", "log10_prefactor": 13.3}, {"step": "CHCHC* → CHC* + CH*", "rev-vdW-DF2": [-0.91, 0.38, 9.2, 9.9, 10.3], "r²SCAN+rVV10": [-1.03, 0.37, 9.4, 10.0, 10.4], "optB88-vdW": [-0.91, 0.4, 9.0, 9.7, 10.2], "RPBE": [-0.94, 0.39, 9.2, 9.8, 10.3], "bonds_at_the_saddle": "C–C 1.86 Å", "log10_prefactor": 13.2}, {"step": "C2H2* → CHC* + H*", "rev-vdW-DF2": [-0.03, 1.07, 3.5, 5.3, 6.5], "r²SCAN+rVV10": [-0.08, 1.12, 3.0, 4.8, 6.1], "optB88-vdW": [-0.01, 1.1, 3.2, 5.0, 6.3], "RPBE": [0.01, 1.12, 3.0, 4.9, 6.2], "bonds_at_the_saddle": "C–H 1.69 Å", "log10_prefactor": 14.7}, {"step": "CHC* → C2* + H*", "times": "2", "rev-vdW-DF2": [-0.15, 1.0, 3.8, 5.5, 6.6], "r²SCAN+rVV10": [-0.21, 1.02, 3.6, 5.3, 6.5], "optB88-vdW": [-0.14, 1.05, 3.3, 5.1, 6.3], "RPBE": [-0.1, 1.05, 3.3, 5.0, 6.3], "bonds_at_the_saddle": "C–H 1.39 Å", "log10_prefactor": 14.3}, {"step": "CH* → C* + H*", "rev-vdW-DF2": [-0.01, 1.11, 2.3, 4.2, 5.5], "r²SCAN+rVV10": [-0.03, 1.18, 1.5, 3.5, 4.9], "optB88-vdW": [0.04, 1.17, 1.6, 3.6, 5.0], "RPBE": [0.16, 1.24, 0.9, 3.0, 4.5], "bonds_at_the_saddle": "C–H 1.53 Å", "log10_prefactor": 13.9}, {"step": "2 H* → H2*, with no saddle by assumption", "times": "3", "note": "Many starts of H2* fell apart as they relaxed on the learned potential PET-MAD, so the simulation lets it split and rejoin with no saddle, beside any path that has one. DFT didn't test that.", "reaction_energy_eV": {"rev-vdW-DF2": 1.01, "r²SCAN+rVV10": 1.13, "optB88-vdW": 0.99, "RPBE": 0.95}}, {"step": "H2* → H2(g)", "times": "3", "rev-vdW-DF2": [0.4, 0.4, 10.5, 11.1, 11.6], "r²SCAN+rVV10": [0.49, 0.49, 9.5, 10.3, 10.9], "optB88-vdW": [0.35, 0.35, 11.0, 11.6, 11.9], "RPBE": [0.21, 0.21, 12.6, 12.8, 13.0], "log10_prefactor": 14.7}, {"step": "Mo* → Mo(s)", "reaction_energy_eV": {"rev-vdW-DF2": -1.12, "r²SCAN+rVV10": -1.18, "optB88-vdW": -1.03, "RPBE": -0.99}}]}, {"dose": "NH3", "sum": "5 NH3(g) + C* → HCN(g) + 7 H2(g) + 4 N*", "steps": [{"step": "NH3(g) → NH3*", "times": "5", "rev-vdW-DF2": [-1.12, 0.0, 5.3, 5.2, 5.2], "r²SCAN+rVV10": [-1.21, 0.0, 5.3, 5.2, 5.2], "optB88-vdW": [-1.12, 0.0, 5.3, 5.2, 5.2], "RPBE": [-0.67, 0.0, 5.3, 5.2, 5.2]}, {"step": "NH3* + N* → NH2* + NH*", "times": "5", "rev-vdW-DF2": [-0.63, 0.58, 7.3, 8.1, 8.7], "r²SCAN+rVV10": [-0.65, 0.62, 7.0, 7.8, 8.4], "optB88-vdW": [-0.62, 0.6, 7.1, 7.9, 8.5], "RPBE": [-0.45, 0.7, 6.1, 7.1, 7.8], "bonds_at_the_saddle": "N–H 1.22 Å, N–H 1.45 Å", "log10_prefactor": 13.2}, {"step": "NH2* → NH* + H*", "times": "5", "rev-vdW-DF2": [-0.92, 0.52, 9.3, 10.0, 10.5], "r²SCAN+rVV10": [-1.03, 0.5, 9.5, 10.1, 10.6], "optB88-vdW": [-0.89, 0.59, 8.5, 9.3, 9.9], "RPBE": [-0.81, 0.62, 8.2, 9.1, 9.7], "bonds_at_the_saddle": "N–H 1.27 Å", "log10_prefactor": 14.5}, {"step": "NH* → H* + N*", "times": "10", "rev-vdW-DF2": [-0.2, 1.16, 2.6, 4.5, 5.9], "r²SCAN+rVV10": [-0.25, 1.21, 2.1, 4.1, 5.5], "optB88-vdW": [-0.2, 1.22, 2.0, 4.0, 5.4], "RPBE": [-0.2, 1.19, 2.4, 4.3, 5.7], "bonds_at_the_saddle": "N–H 1.30 Å", "log10_prefactor": 14.8}, {"step": "C* + N* → CN*", "rev-vdW-DF2": [0.51, 1.96, -7.7, -4.1, -1.5], "r²SCAN+rVV10": [0.58, 2.09, -9.1, -5.2, -2.5], "optB88-vdW": [0.52, 1.95, -7.5, -4.0, -1.4], "RPBE": [0.43, 1.84, -6.4, -3.0, -0.6], "bonds_at_the_saddle": "C–N 1.88 Å", "log10_prefactor": 13.2}, {"step": "CN* + H* → HCN*", "rev-vdW-DF2": [0.12, 1.24, 0.5, 2.8, 4.4], "r²SCAN+rVV10": [0.18, 1.32, -0.4, 2.1, 3.8], "optB88-vdW": [0.11, 1.25, 0.4, 2.7, 4.3], "RPBE": [0.08, 1.24, 0.5, 2.8, 4.4], "bonds_at_the_saddle": "C–H 1.65 Å", "log10_prefactor": 13.7}, {"step": "HCN* → HCN(g)", "rev-vdW-DF2": [3.36, 3.36, -18.3, -12.1, -7.8], "r²SCAN+rVV10": [3.65, 3.65, -21.4, -14.7, -10.0], "optB88-vdW": [3.23, 3.23, -16.9, -11.0, -6.8], "RPBE": [2.58, 2.58, -9.9, -5.2, -1.9], "log10_prefactor": 17.4}, {"step": "2 H* → H2*, with no saddle by assumption", "times": "7", "values": "as above"}, {"step": "H2* → H2(g)", "times": "7", "values": "as above"}]}, {"dose": "H2", "sum": "2 H2(g) + 2 C2* + 4 N* → 4 HCN(g)", "steps": [{"step": "H2(g) → H2*", "times": "2", "rev-vdW-DF2": [-0.4, 0.0, 5.8, 5.7, 5.7], "r²SCAN+rVV10": [-0.49, 0.0, 5.8, 5.7, 5.7], "optB88-vdW": [-0.35, 0.0, 5.8, 5.7, 5.7], "RPBE": [-0.21, 0.0, 5.8, 5.7, 5.7]}, {"step": "H2* → 2 H*, with no saddle by assumption", "times": "2", "note": "Many starts of H2* fell apart as they relaxed on the learned potential PET-MAD, so the simulation lets it split and rejoin with no saddle, beside any path that has one. DFT didn't test that.", "reaction_energy_eV": {"rev-vdW-DF2": -1.01, "r²SCAN+rVV10": -1.13, "optB88-vdW": -0.99, "RPBE": -0.95}}, {"step": "C2* + H* → CHC*", "times": "2", "rev-vdW-DF2": [0.15, 1.15, 1.3, 3.4, 4.9], "r²SCAN+rVV10": [0.21, 1.24, 0.4, 2.6, 4.2], "optB88-vdW": [0.14, 1.19, 0.9, 3.0, 4.6], "RPBE": [0.1, 1.15, 1.3, 3.4, 4.9], "bonds_at_the_saddle": "C–H 1.39 Å", "log10_prefactor": 13.5}, {"step": "CHC* → CH* + C*", "times": "2", "rev-vdW-DF2": [0.0, 1.32, -0.3, 2.1, 3.8], "r²SCAN+rVV10": [-0.08, 1.32, -0.3, 2.1, 3.8], "optB88-vdW": [0.02, 1.31, -0.2, 2.2, 3.9], "RPBE": [0.1, 1.3, 0.0, 2.3, 4.0], "bonds_at_the_saddle": "C–C 2.05 Å", "log10_prefactor": 13.7}, {"step": "CH* → C* + H*", "times": "2", "values": "as above"}, {"step": "C* + N* → CN*", "times": "4", "values": "as above"}, {"step": "CN* + H* → HCN*", "times": "4", "values": "as above"}, {"step": "HCN* → HCN(g)", "times": "4", "values": "as above"}]}]}, "competing_reactions": {"fastest_steps_of_each_reactant_and_ligand": {"MoHCp(CO)3*": [{"step": "MoHCp(CO)3* → MoCp(CO)3* + H*", "rev-vdW-DF2": [-1.09, 0.01, 13.0, 13.1, 13.1], "r²SCAN+rVV10": [-1.2, 0.01, 13.0, 13.1, 13.1], "optB88-vdW": [-1.07, 0.01, 13.0, 13.1, 13.1], "RPBE": [-1.14, 0.01, 13.0, 13.1, 13.1], "bonds_at_the_saddle": "Mo–H 2.08 Å", "log10_prefactor": 13.1}, {"step": "MoHCp(CO)3* → MoHCp(CO)2* + CO*", "rev-vdW-DF2": [-0.61, 0.03, 12.3, 12.3, 12.4], "r²SCAN+rVV10": [-0.73, 0.01, 12.5, 12.5, 12.5], "optB88-vdW": [-0.61, 0.02, 12.4, 12.5, 12.5], "RPBE": [-0.77, 0.01, 12.5, 12.5, 12.5], "bonds_at_the_saddle": "Mo–C 2.45 Å", "log10_prefactor": 12.6}, {"step": "MoHCp(CO)3* → MoH(cyclo[CCHCHCHCH])(CO)3* + H*", "rev-vdW-DF2": [-0.04, 1.72, -2.4, 0.5, 2.5], "r²SCAN+rVV10": [-0.1, 1.82, -3.5, -0.4, 1.8], "optB88-vdW": [0.06, 1.82, -3.4, -0.3, 1.8], "RPBE": [0.2, 2.03, -5.7, -2.2, 0.2], "bonds_at_the_saddle": "C–H 1.54 Å", "log10_prefactor": 15.6}, {"step": "MoHCp(CO)3* → MoHCp(CO)3(g)", "rev-vdW-DF2": [5.47, 5.47, -38.0, -27.7, -20.6], "r²SCAN+rVV10": [5.98, 5.98, -43.4, -32.2, -24.4], "optB88-vdW": [5.23, 5.23, -35.4, -25.6, -18.8], "RPBE": [2.89, 2.89, -10.5, -5.0, -1.2], "log10_prefactor": 20.4}], "NH3*": [{"step": "NH3* + N* → NH2* + NH*", "values": "as above"}, {"step": "NH3* → NH2* + H*", "rev-vdW-DF2": [-0.83, 0.76, 5.8, 6.9, 7.7], "r²SCAN+rVV10": [-0.9, 0.78, 5.7, 6.8, 7.6], "optB88-vdW": [-0.82, 0.82, 5.2, 6.4, 7.3], "RPBE": [-0.65, 0.92, 4.1, 5.5, 6.5], "bonds_at_the_saddle": "N–H 1.33 Å", "log10_prefactor": 13.6}, {"step": "NH3* → NH3(g)", "rev-vdW-DF2": [1.12, 1.12, 4.3, 6.2, 7.5], "r²SCAN+rVV10": [1.21, 1.21, 3.3, 5.4, 6.8], "optB88-vdW": [1.12, 1.12, 4.3, 6.2, 7.4], "RPBE": [0.67, 0.67, 9.1, 10.2, 10.8], "log10_prefactor": 16.0}], "H2*": [{"step": "H2* → 2 H*", "rev-vdW-DF2": [-1.01, 0.07, 12.9, 12.9, 13.0], "r²SCAN+rVV10": [-1.13, 0.05, 13.0, 13.1, 13.1], "optB88-vdW": [-0.99, 0.09, 12.7, 12.8, 12.8], "RPBE": [-0.95, 0.07, 12.9, 12.9, 12.9], "bonds_at_the_saddle": "H–H 1.02 Å", "log10_prefactor": 13.5}, {"step": "H2* → H2(g)", "values": "as above"}], "(Cp)*": [{"step": "(Cp)* → CHCHCHCHCH*", "values": "as above"}, {"step": "(Cp)* → cyclo[CCHCHCHCH]* + H*", "rev-vdW-DF2": [-0.31, 0.75, 6.2, 7.3, 8.2], "r²SCAN+rVV10": [-0.41, 0.75, 6.2, 7.4, 8.2], "optB88-vdW": [-0.29, 0.8, 5.7, 6.9, 7.8], "RPBE": [-0.27, 0.78, 5.9, 7.1, 8.0], "bonds_at_the_saddle": "C–H 1.51 Å", "log10_prefactor": 14.0}], "CO*": [{"step": "CO* → C* + O*", "rev-vdW-DF2": [-1.73, 0.83, 3.9, 5.4, 6.4], "r²SCAN+rVV10": [-1.88, 0.9, 3.1, 4.7, 5.8], "optB88-vdW": [-1.71, 0.82, 4.0, 5.4, 6.4], "RPBE": [-1.4, 1.03, 1.8, 3.6, 4.9], "bonds_at_the_saddle": "C–O 1.88 Å", "log10_prefactor": 12.7}, {"step": "CO* → CO(g)", "values": "as above"}]}, "the_precursor_alone": {"about": "One dose and purge of the precursor on the clean face at 400 °C, in rev-vdW-DF2's simulation.", "gases_given_off_less_taken_up_per_nm2": {"CO(g)": 8.3, "H2(g)": 7.2, "MoHCp(CO)3(g)": -3.1, "CpH(g)": 0.72, "C2H2(g)": 0.03}, "left_on_each_nm2": {"C2*": 6.2, "O*": 1.1, "C*": 0.82}, "one_of_its_routes": "MoHCp(CO)3(g) → Mo(s) + CpH(g) + 3 CO(g)", "steps": [{"step": "MoHCp(CO)3(g) → MoHCp(CO)3*", "values": "as above"}, {"step": "MoHCp(CO)3* → MoCp(CO)3* + H*, with no saddle by assumption", "values": "as above"}, {"step": "MoCp(CO)3* → MoCp(CO)2* + CO*", "values": "as above"}, {"step": "MoCp(CO)2* + H* → MoHCp(CO)2*", "values": "as above"}, {"step": "MoHCp(CO)2* → MoHCp(CO)* + CO*", "values": "as above"}, {"step": "MoHCp(CO)* → MoH(Cp)* + CO*", "values": "as above"}, {"step": "MoH(Cp)* → Mo(Cp)* + H*", "values": "as above"}, {"step": "Mo(Cp)* → Mo* + (Cp)*", "values": "as above"}, {"step": "(Cp)* + H* → CpH*", "rev-vdW-DF2": [0.68, 0.93, 3.5, 5.2, 6.4], "r²SCAN+rVV10": [0.73, 0.98, 2.9, 4.7, 6.0], "optB88-vdW": [0.66, 0.98, 3.0, 4.7, 6.0], "RPBE": [0.63, 0.95, 3.3, 5.0, 6.2], "bonds_at_the_saddle": "C–H 1.48 Å", "log10_prefactor": 13.3}, {"step": "CpH* → CpH(g)", "rev-vdW-DF2": [2.52, 2.52, -8.9, -4.2, -0.9], "r²SCAN+rVV10": [2.81, 2.81, -12.0, -6.7, -3.1], "optB88-vdW": [2.36, 2.36, -7.2, -2.8, 0.3], "RPBE": [1.12, 1.12, 6.1, 8.1, 9.6], "log10_prefactor": 18.0}, {"step": "CO* → CO(g)", "times": "3", "values": "as above"}, {"step": "Mo* → Mo(s)", "values": "as above"}]}, "by_thermodynamics": {"about": "Each reactant's most favourable overall reaction by itself or with the film, whatever its rate, among the calculated solids and this network's gases, by rev-vdW-DF2's free energy at 300 °C.", "MoHCp(CO)3": {"reaction": "33/2 Mo(s) + MoHCp(CO)3(g) → 8 Mo2C(s) + 3/2 MoO2(s) + 3 H2(g)", "electronic energy, and free energy at 200, 300 and 400 °C with each gas at 1 bar, in eV": {"rev-vdW-DF2": [-9.75, -10.88, -10.96, -11.05], "r²SCAN+rVV10": [-9.44, -10.58, -10.65, -10.75], "optB88-vdW": [-9.63, -10.77, -10.84, -10.93], "RPBE": [-5.79, -6.93, -7.0, -7.09]}, "agreement": "The functionals agree on the sign at 300 °C, where they differ by up to 3.96 eV, or 40% of its mean size."}, "NH3": {"reaction": "2 Mo(s) + NH3(g) → Mo2N(s) + 3/2 H2(g)", "electronic energy, and free energy at 200, 300 and 400 °C with each gas at 1 bar, in eV": {"rev-vdW-DF2": [-0.29, -0.78, -0.82, -0.86], "r²SCAN+rVV10": [-0.12, -0.61, -0.64, -0.69], "optB88-vdW": [-0.35, -0.84, -0.88, -0.92], "RPBE": [0.37, -0.12, -0.16, -0.2]}, "agreement": "The functionals agree on the sign at 300 °C, where they differ by up to 0.72 eV, or 115% of its mean size."}, "H2": "none"}, "decomposition_in_the_gas": {"method": "Single points in Gaussian bases in our DFT code, on PBE0-D3(BJ) structures, for the single steps that a search with the learned potential OrbMol-v2 found likeliest. Saddles have transition-state theory's rates, and bonds that break without one a ceiling, from rejoining at every collision. The rates are for 10 Pa of the vapour in 100 Pa of N2, and are forward ones alone, so less is lost where the products rejoin. Surfaces, chains and routes of several steps aren't counted, and can be far faster. Against 5 measured rates of silanes' and aluminium alkyls' eliminations at high pressure, the rates were off by a mean factor of 18.1 in ωB97M-V, 19.8 in PBE0-D3(BJ) and 86.0 in r²SCAN-D4. As free-energy barriers, in ωB97M-V, 8 differences between them of over 0.2 eV (0.68 on average) were 29% off, and 100% had the right sign. So ωB97M-V missed our pass mark (tenfold, with differences under 50% off and 85% right in sign). No transition metal's rate was checked, nor the slowing at low pressure. These rates aren't in the simulation.", "MoHCp(CO)3": {"fastest_at_400_°C": "MoHCp(CO)3 → MoHCp(CO)2 + CO", "log10 of a ceiling on the calculated channels' forward rate per second at 200, 300 and 400 °C": {"ωB97M-V": [-4.3, -0.5, 2.2], "PBE0-D3(BJ)": [-7.6, -3.2, -0.1], "r²SCAN-D4": [-8.1, -3.6, -0.4], "ωB97M(2)": [-6.0, -1.8, 1.1], "CCSD(T)": [-5.2, -1.2, 1.6]}}, "NH3": {"fastest_at_400_°C": "NH3 → NH2 + H", "log10 of a ceiling on the calculated channels' forward rate per second at 200, 300 and 400 °C": {"ωB97M-V": [-38.2, -29.6, -23.6], "PBE0-D3(BJ)": [-36.8, -28.6, -22.7], "r²SCAN-D4": [-36.3, -28.1, -22.3], "ωB97M(2)": [-38.4, -29.8, -23.8], "CCSD(T)": [-37.9, -29.4, -23.5]}}, "H2": {"fastest_at_400_°C": "H2 → 2 H", "log10 of a ceiling on the calculated channels' forward rate per second at 200, 300 and 400 °C": {"ωB97M-V": [-39.8, -31.6, -25.8], "PBE0-D3(BJ)": [-38.0, -30.1, -24.5], "r²SCAN-D4": [-39.4, -31.3, -25.6], "ωB97M(2)": [-39.8, -31.6, -25.8], "CCSD(T)": [-40.2, -31.9, -26.1]}}}}, "simulated_growth": {"about": "Simulated every 25 °C. Growth is the metal's atoms a nm² in the last cycle, and counts from 0.15. It's unlimited, as in chemical vapour deposition, if it's over 30 or if a dose of the precursor by itself still deposits over a quarter as much after 200 to 1,900 s of it, on the shared steps, which lack any traps or routes that this cycle's add. That deposit may then still be changing, by tenfold or more. What one reactant deposits otherwise is named at about that share, and etching is a net loss of the metal. Such rates assume an endless supply of gas. Self-limited growth needn't be saturated, since the cycle may clear the residues that stop a reactant by itself. A window is where growth is self-limited, the metal's share of the deposit is within 9 at.% of the film's, the precursor doesn't go on depositing with its residues, and no foreign solid is named. One is named only if it's favoured at the end of every dose (in unlimited growth, of the precursor's), among the elements and the incomplete set of compounds, nearly all binary, that were calculated. The face also has to hold over one atom a nm² of each of its foreign elements, even if only in whole ligands, so a solid may be favoured within a window too. Of several, the one that gains most for each of its atoms is named, though another may be more stable. Wherever growth passed those tests as self-limited, up to five cycles were also run with the precursor's dose 100 times as long, and likewise with that of any co-reactant with Al or Zn. The precursor's part of a deposit is its metal, and that co-reactant's is all the rest. Unless that part was then under 4.5 atoms a nm², or under 7.5 times the usual growth, whole runs followed with the dose 10 and 100 times as long, and one that swings gives its mean. A rise from one length to the next is steep if each usual dose's length adds over 0.15 atoms a nm², and over a quarter of the usual growth. Growth doesn't count as self-limited where that part passes 45 atoms a nm² (80 for the precursor on a metal, with a co-reactant of Si or B, or with one of Al or Zn where the precursor alone deposits under 0.15) with or after a steep rise, even if it then levels off. Where the hundredfold dose gave under 45, but over 13.5 and over 22.5 times the usual growth, a dose 1,000 times as long was run too, which counts only if its own rise is steep. All those runs start from the clean face, which a longer dose can poison sooner, so a rise can be missed. The amounts are given up to 400 °C, and not for the further runs. All four functionals put every checked deposition from a halide, a carbonyl or RuO4 too far uphill, by about half of its enthalpy's mean size, so a lack of growth, or etching, may be false even where they agree.", "doubt": "The precursor's carbon has no sink in the model's main runs, so any that stays shuts the face, and limits the growth by assumption. A lack of deposition by the precursor alone, or a window's upper end, is therefore no sign that it's stable. In the other limit, if its carbon can also become graphite with no barrier, which may be too easy, the precursor alone first goes on depositing at 250 °C in rev-vdW-DF2. Only bare C atoms and chains become graphite, so any other fragments can jam the face, and delay that by over 100 K.", "rev-vdW-DF2": {"outcomes": {"50 to 100 °C": "no growth of Mo, with solid C favoured", "125 to 325 °C": "no growth of Mo, with solid MoC favoured", "350 to 650 °C": "self-limited growth, with solid MoC favoured"}, "°C": [100, 150, 200, 250, 300, 350, 400], "Mo in a cycle": [0, 0.012, 0, 0.0066, 0.024, 0.22, 0.27], "Mo from the precursor alone, with no sink for its carbon": [0, 0, 0.027, 0, 0, 0, 0], "Mo from the precursor alone, if its residues can form solids, and its carbon graphite, with no barrier": [0, 0, 0.021, 0.62, 7.1, 100, 1000], "C left in broken ligands by its first dose": [0, 0.014, 0.25, 3.3, 14, 14, 13], "at_325_°C_where_the_cycles_give_no_growth": {"left_on_each_nm2": {"N*": 9.2, "C2*": 6.1, "O*": 0.97, "C*": 0.74}, "most_limiting_step": "CH2CH* + H* → C2H4*, in the dose and purge of H2. Its barrier on the bare face is 0.91 eV. Made ten times faster both ways, it raises the growth a few cycles later from 0.1 to 0.24, the most of 34 tried that pile up no residue. Over the last 20 of 200 more cycles the mean growth is 0.24 with that haste, and 0.1 without."}}, "r²SCAN+rVV10": {"outcomes": {"50 to 125 °C": "no growth of Mo, with solid C favoured", "150 to 350 °C": "no growth of Mo, with solid MoC favoured", "375 to 650 °C": "self-limited growth, with solid MoC favoured"}, "°C": [100, 150, 200, 250, 300, 350, 400], "Mo in a cycle": [0, 0.008, 0, 0, 0.039, 0.053, 0.3], "Mo from the precursor alone, with no sink for its carbon": [0, 0, 0.0055, 0.027, 0, 0, 0], "Mo from the precursor alone, if its residues can form solids, and its carbon graphite, with no barrier": [0, 0, 0.0053, 0.14, 2.5, 32, 400], "still_changing_in_the_last_cycle": "175 °C", "C left in broken ligands by its first dose": [0, 0, 0.047, 0.86, 11, 14, 13], "at_350_°C_where_the_cycles_give_no_growth": {"left_on_each_nm2": {"N*": 10, "C2*": 5.4, "CN*": 1.1, "O*": 0.89}, "most_limiting_step": "C* + N* → CN*, in the dose and purge of H2. Its barrier on the bare face is 2.09 eV. Made ten times faster both ways, it raises the growth a few cycles later from 0.053 to 0.2, the most of 29 tried that pile up no residue. Over the last 20 of 200 more cycles the mean growth is 0.19 with that haste, and 0.053 without."}}, "optB88-vdW": {"outcomes": {"50 to 125 °C": "no growth of Mo, with solid C favoured", "150 to 200 °C": "no growth of Mo, with solid MoC favoured", "225 to 375 °C": "no growth of Mo, with solid C favoured", "400 to 550 °C": "self-limited growth, with solid C favoured", "575 to 650 °C": "self-limited growth, with solid MoC favoured"}, "°C": [100, 150, 200, 250, 300, 350, 400], "Mo in a cycle": [0, 0, 0, 0.013, 0.052, 0.13, 0.18], "Mo from the precursor alone, with no sink for its carbon": [0, 0, 0.0061, 0, 0, 0, 0], "Mo from the precursor alone, if its residues can form solids, and its carbon graphite, with no barrier": [0, 0, 0.14, 3.4, 30, 79, 420], "still_changing_in_the_last_cycle": "150 and 375 °C", "earlier_cycles_that_did_grow_where_the_last_doesn't,_if_ten_or_more": {"375 °C": 81}, "C left in broken ligands by its first dose": [0, 0.023, 0.58, 13, 14, 14, 13], "at_375_°C_where_the_cycles_give_no_growth": {"left_on_each_nm2": {"N*": 8.0, "C2*": 6.2, "C*": 1.4}, "most_limiting_step": "NH3* + N* → NH2* + NH*, in the dose and purge of NH3. Its barrier on the bare face is 0.60 eV. Made ten times faster both ways, it raises the growth a few cycles later from 0.14 to 0.76, the most of 32 tried that pile up no residue. Over the last 20 of 200 more cycles the mean growth is 0.77 with that haste, and 0.14 without."}}, "RPBE": {"outcomes": {"50 to 75 °C": "no growth of Mo, with solid Mo2C favoured", "100 to 225 °C": "no growth of Mo, with solid C favoured", "250 °C": "self-limited growth, with solid C favoured; the precursor by itself deposits more if its residues can form Mo2C", "275 to 300 °C": "self-limited growth, with solid C favoured; the precursor by itself deposits more if its residues can form MoC", "325 to 450 °C": "self-limited growth, with solid C favoured", "475 to 650 °C": "self-limited growth, with solid Mo2C favoured"}, "°C": [100, 150, 200, 250, 300, 350, 400], "Mo in a cycle": [0.074, 0.047, 0.035, 0.93, 0.91, 0.6, 0.56], "Mo from the precursor alone, with no sink for its carbon": [0, 0.011, 0.01, 0, 0, 0, 0], "the same if its residues can form solids": [0, 0.018, 0.018, 0.36, 1.2, 0, 0.0056], "Mo from the precursor alone, if its residues can form solids, and its carbon graphite, with no barrier": [0, 0.35, 10, 170, 1000, 7200, 26000], "still_changing_in_the_last_cycle": "100 to 175 °C", "earlier_cycles_that_did_grow_where_the_last_doesn't,_if_ten_or_more": {"100 °C": 13, "125 °C": 17, "150 °C": 13, "175 °C": 39}, "C left in broken ligands by its first dose": [0, 0.94, 12, 14, 14, 14, 14], "at_225_°C_where_the_cycles_give_no_growth": {"left_on_each_nm2": {"N*": 7.5, "C2*": 6.2, "C*": 1.5}, "most_limiting_step": "MoCp(CO)3* → MoCp(CO)2* + CO*, in the dose and purge of MoHCp(CO)3. Its barrier on the bare face is 0.44 eV. Made ten times faster both ways, it raises the growth a few cycles later from 0.089 to 0.2, the most of 14 tried that pile up no residue. Over the last 20 of 200 more cycles the mean growth is 0.17 with that haste, and 0.089 without."}}, "rev-vdW-DF2, if every adsorbate crowds every other": {"50 to 175 °C": "no growth of Mo, with solid C favoured", "200 to 275 °C": "no growth of Mo, with solid MoC favoured", "300 °C": "no growth of Mo, with solid C favoured", "325 to 400 °C": "no growth of Mo, with solid MoC favoured", "425 to 525 °C": "no growth of Mo, with solid C favoured", "550 to 575 °C": "no growth of Mo, with solid MoC favoured", "600 to 650 °C": "self-limited growth, with solid MoC favoured"}}, "one_simulated_cycle": {"about": "Cycle 100 of rev-vdW-DF2's simulation at 375 °C, on each nm². Only the largest amounts are given.", "doses": [{"dose": "MoHCp(CO)3", "gases_given_off_less_taken_up": {"CO(g)": 0.89, "H2(g)": 0.56, "MoHCp(CO)3(g)": -0.29, "HCN(g)": 0.18, "CpH(g)": 0.077, "N2(g)": 0.009}, "left_after_its_purge": {"N*": 8.1, "C2*": 6.5, "C*": 0.77, "O*": 0.43}}, {"dose": "NH3", "gases_given_off_less_taken_up": {"H2(g)": 2.0, "NH3(g)": -1.4, "HCN(g)": 0.15, "N2(g)": 0.15}, "left_after_its_purge": {"N*": 8.9, "C2*": 6.4, "C*": 0.76, "O*": 0.43, "CN*": 0.14}}, {"dose": "H2", "gases_given_off_less_taken_up": {"HCN(g)": 0.68, "H2(g)": -0.4, "C2H4(g)": 0.03, "N2(g)": 0.021}, "left_after_its_purge": {"N*": 8.1, "C2*": 5.8, "C*": 1.2, "O*": 0.43, "CN*": 0.21}}], "atoms_still_piling_up_in_each_cycle": {"C": 0.0054}}, "simulated_window_up_to_400_°C": {"rev-vdW-DF2": "none", "r²SCAN+rVV10": "none", "optB88-vdW": "none", "RPBE": "none", "agreement": "No functional has one.", "rev-vdW-DF2, if every adsorbate crowds every other": "none", "self-limited growth, without the window's other conditions": {"rev-vdW-DF2": "350 to 400 °C", "r²SCAN+rVV10": "375 to 400 °C", "optB88-vdW": "400 °C", "RPBE": "250 to 400 °C"}}}